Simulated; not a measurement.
{"formula": "Ca2ZnCrN4", "space_group": "Pmn2_1", "property": "spin–orbit splittings at the band edges", "method": {"name": "r²SCAN with spin–orbit coupling", "program": "dft", "known_error": "In our tests on 11 semiconductors with no atom heavier than tellurium, r²SCAN's split-off energies were typically 5% under the measured ones (in Carrier and Wei, arXiv:cond-mat/0403409), while its gaps are usually too narrow, and its spin splittings have had only one test against measurement (Sakano et al., arXiv:1205.3005)."}, "notes": ["The bands, and so the gap, were made self-consistent with spin–orbit coupling, with no atom moved.", "Coordinates of k are in the reciprocal axes of the conventional cell.", "The remaining notes are on the crystal's structure and ground state.", "The gap in r²SCAN is typically 20 to 30% too narrow, by our tests."], "values": {"r²SCAN_gap_without_the_coupling_eV": 1.18, "r²SCAN_gap_with_the_coupling_eV": 1.18, "valence_top_at": "near k = (0, 0, 0.08)", "conduction_bottom_at": "zone-boundary point k = (0, 0.5, 0)", "valence_spin_splitting_meV": 0, "valence_spin_splitting_coefficient_α_eV_Å": "under 0.05", "conduction_spin_splitting_meV": 0, "conduction_spin_splitting_coefficient_α_eV_Å": "under 0.05"}, "structure": {"cell": {"a": 6.658, "b": 5.703, "c": 5.57}, "sites": [["Ca", "4b", 0.2474, 0.2279, 0], ["Zn", "2a", 0, 0.7674, 0.0194], ["Cr", "2a", 0, 0.2055, 0.5236], ["N", "2a", 0, 0.0414, 0.2633], ["N", "2a", 0, 0.9977, 0.7478], ["N", "4b", 0.2215, 0.3647, 0.5513]], "relaxed_in": "r²SCAN", "starting_structure": "a calculated one from the Alexandria database"}, "ground_state": {"method": "r²SCAN", "program": "dft", "energy_above_hull_meV_per_atom": 48, "magnetic_order": "none"}, "notes_on_the_results": {"notes": ["Without the coupling, neither edge is a threefold level that lies clear of the other bands, so no split-off energy is given.", "Spins at the valence edge: the band's two branches lie within 1 meV of each other. Near Γ they have no splitting that is linear in k, or one with a coefficient under 0.05 eV Å.", "Spins at the conduction edge: the band's two branches lie within 1 meV of each other. Near the zone-boundary point k = (0, 0.5, 0) they have no splitting that is linear in k, or one with a coefficient under 0.05 eV Å. The fit gives about 0.012, which is too small to be resolved here."]}, "run_times": {"this_property": ["r²SCAN+SOC single point with band energies (16 atoms, 48 k-points, with a search for the band edges over many further k-points): 40 s on 16 vCPUs (AMD EPYC)."]}}